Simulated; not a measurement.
{"formula": "Cs2PaOBr5", "space_group": "I4mm", "property": "band gap", "method": {"name": "HSE06, without phonons or spin–orbit coupling, but for the values that name the coupling", "program": "dft", "known_error": "In our three tests on gaps that end in an empty f level, HSE06 without spin–orbit coupling lay 0 to 1.1 eV above the measured optical gap."}, "notes": ["The change that spin–orbit coupling makes to the gap is from HSE06 made self-consistent with it.", "The remaining notes are on the crystal's structure and ground state.", "Few compounds of Pa have been made, so a missing competing phase is likelier than usual."], "structure": {"cell": {"a": 7.815, "c": 10.512}, "sites": [["Cs", "4b", 0, 0.5, 0], ["Pa", "2a", 0, 0, 0.236], ["O", "2a", 0, 0, 0.062], ["Br", "2a", 0, 0, 0.5002], ["Br", "8c", 0.2547, 0.2547, 0.2512]], "relaxed_in": "r²SCAN+rVV10", "starting_structure": "a calculated one from the Alexandria database"}, "values": {"band_gap_eV": 4.4, "gap_type": "direct", "valence_top_at": "Γ", "conduction_bottom_at": "Γ", "least_direct_gap_eV": 4.4, "band_gap_with_spin_orbit_eV": 4.13, "gap_type_with_spin_orbit": "indirect, but nearly direct", "least_direct_gap_with_spin_orbit_eV": 4.16}, "ground_state": {"method": "r²SCAN+rVV10", "program": "dft", "energy_above_hull_meV_per_atom": 27, "band_gap_eV": 3.1, "band_gap_with_spin_orbit_eV": 2.88, "magnetic_order": "none"}, "run_times": {"this_property": ["HSE06 single point with band energies, 2 runs (9 atoms, 16 k-points): 39 s (bands at 2 k-points) and 67 s (bands at 3 k-points) on 16 vCPUs (Intel Xeon).", "HSE06+SOC single point with band energies (9 atoms, 16 k-points, bands at 2 k-points): 2.2 min on 16 vCPUs (AMD EPYC).", "Together these used 64 vCPU-minutes."]}}